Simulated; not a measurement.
{"formula": "Eu2Ni2Br", "space_group": "P-6m2", "property": "a calculation that gave no result", "of": {"calculation": "a Mössbauer calculation", "settings": {"element": "Eu"}}, "method": {"name": "a Mössbauer calculation, for the crystal as relaxed in r²SCAN", "program": "dft"}, "notes": ["The remaining notes are on the crystal's structure and ground state.", "r²SCAN puts Eu's filled 4f levels too high, which narrows the gap of a compound of divalent Eu or closes it, and its volume can be 5% too small.", "r²SCAN can choose the wrong magnetic order in a metal."], "caution": "The crystal's structure or ground state is in some doubt; see the notes after the results.", "structure": {"cell": {"a": 4.025, "c": 8.424}, "sites": [["Eu", "2g", 0, 0, 0.2274], ["Ni", "1c", "1/3", "2/3", 0], ["Ni", "1e", "2/3", "1/3", 0], ["Br", "1d", "1/3", "2/3", 0.5]], "relaxed_in": "r²SCAN", "starting_structure": "a calculated one, made by putting other elements into a structure from the Materials Project or the Crystallography Open Database and relaxing it with the learned potential PET-OMat"}, "ground_state": {"method": "r²SCAN", "program": "dft", "energy_above_hull_meV_per_atom": 0, "magnetic_order": "ferromagnetic", "kind_of_order_is_decided_in_this_method": false}, "notes_on_the_results": {"notes": ["The electrons settled in another state when they were calculated again.", "The remaining notes are on the crystal's structure and ground state.", "The magnetic order is undecided, since the lowest states are too close to rank with confidence."]}, "run_times": {"this_calculation": ["r²SCAN single point with electric field gradients, 3 runs (5 atoms, 4,000 k-points, spin-polarised): 50 to 70 s each on 16 vCPUs (AMD EPYC), summing to 2.9 min."]}}